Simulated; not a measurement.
{"title": "Cl* + H* → HCl(g), at the two atoms of one dimer (Ge–Cl and Ge–H) on otherwise Cl-covered Ge(001)-2×1", "sort": "recombinative desorption", "process": "epitaxy on Ge from the vapour, or its doping, pretreatment or contamination", "equation": "Cl* + H* → HCl(g)", "surface": "Cl-covered Ge(001)-2×1: rows of dimers, eight to a cell. Each dangling bond bears Cl, except at the reacting site. The site is the two atoms of one dimer (Ge and Ge), of which the first bears Cl and the second H. In the equation, * marks a group on the surface.", "series": [{"series": "recombinative desorption, as the crystal changes (reaction: Cl* + H* → HCl(g); face: (001)-2×1; cover of the other sites: Cl; site: the two atoms of one dimer)", "what_changes": "the crystal", "here": "Ge, at the two atoms of one dimer (Ge–Cl and Ge–H)"}, {"series": "recombinative desorption, as the cover of the other sites changes (reaction: Cl* + H* → HCl(g); crystal: Ge; face: (001)-2×1; at the two atoms of one dimer (Ge–Cl and Ge–H))", "what_changes": "the cover of the other sites", "here": "Cl"}, {"series": "recombinative desorption, as the reaction changes (crystal: Ge; face: (001)-2×1; cover of the other sites: Cl; site: the two atoms of one dimer)", "what_changes": "the reaction", "here": "Cl* + H* → HCl(g), at the two atoms of one dimer (Ge–Cl and Ge–H)"}, {"series": "recombinative desorption, as the site's atoms change (reaction: Cl* + H* → HCl(g); crystal: Ge; face: (001)-2×1; cover of the other sites: Cl; site: the two atoms of one dimer)", "what_changes": "the site's atoms", "here": "at the two atoms of one dimer (Ge–Cl and Ge–H)"}], "method": {"slab": "The slab has 7 atomic layers, and was built at the bulk's r²SCAN+rVV10 lattice constants. Its lowest two layers are held, as is the underside's ending of H. The top's reconstruction and cover were chosen, and weren't tested against others. For this record DFT relaxed all but the 64 held atoms of the slab's 160 (Ge₁₁₂H₃₃Cl₁₅), in a periodic cell of 16.00 by 16.00 Å at 90° (2.56 nm²) that is 25 Å high.", "dft": "Plane-wave PAW DFT in our DFT code, with a cutoff of 510 eV (around which the plane waves fade out), the single k-point (0.25, 0.25), Gaussian smearing of 0.02 eV and a dipole correction. Each gas is one molecule in a box, at the same cutoff. Structures were converged on r²SCAN+rVV10's own forces, to 0.03 eV/Å unless a doubt says otherwise, by our optimiser, in which a learned potential only chooses the next point. Each energy is then a single point with a search for lower electronic states, magnetic ones included. The values in HSE06-D3(BJ), rev-vdW-DF2 and RPBE are such single points on r²SCAN+rVV10's structures, and not those methods' own minima or saddles. RPBE has no dispersion term, so can put a state that dispersion binds, as it does a large adsorbed molecule, far too high.", "search": "Paths were searched with the potential PET-MAD (PET-MAD-S 1.6, learned from r²SCAN without spin), with D3(BJ) added. From 3 choices of reacting atoms it relaxed 189 poses with the bonds half made, tried to climb from 3 of them to saddles, and drove the bonds from 20 other starts, and found 23 paths, repeats included. One of the lowest paths was then tried in DFT. Each saddle has a negative curvature in DFT, and was followed down on both sides. A lower path, or another reaction altogether, may exist.", "clusters": "A value “on a cluster” is the slab's in HSE06-D3(BJ), plus the named method's less HSE06-D3(BJ)'s on H13ClGe9, which is cut from each structure around the reacting atoms, with H on its 12 cut bonds. A gas is its own cluster. Those runs are our DFT code's, all-electron and scalar-relativistic, with the functionals in x2c-TZVPPall with added diffuse functions, and with no counterpoise correction. Whatever the cluster leaves out, such as most of a molecule's binding by dispersion, stays the hybrid's. As a test of the cut, the change from r²SCAN+rVV10 to HSE06-D3(BJ) in the barrier differs by 0.01 eV between cluster and slab, or 1% of that value.", "zero_point_terms": "They are harmonic, from the vibrations of 8 atoms at and around the reacting bonds, with all the others held. Each is for r²SCAN+rVV10's own states, and needn't suit a method whose value is between others.", "warnings": "The optimiser's points go through the program's interface for dynamics, which can warn of a trajectory's energy whenever the search jumps to an unrelated structure. A real change of electronic state at a given structure shows against its single point, and is then listed as a doubt."}, "known_errors": ["This sort of step missed our check against measurements. Against 6 measured barriers to the desorption of H₂ from Si, Ge and diamond, and of HCl and HBr from Ge, with zero-point terms added and the lowest of our mechanisms for each, r²SCAN+rVV10 was off by 0.33 eV on average (15% of their mean size), and too high in 4. On the same structures the error was 0.34 eV (15%) in HSE06-D3(BJ), 0.43 eV (19%) in rev-vdW-DF2, 0.49 eV (21%) in RPBE. Of 8 differences over 0.3 eV between those cases, r²SCAN+rVV10 had the right sign in 8, and was off by 0.63 eV (39%) on average. Most of the references rest on desorption peaks with an assumed prefactor, and are uncertain by about 15%. The largest misses, on diamond, are each for one mechanism. ", "In 94 random steps of this kind, a second search with two to four times the tries found a path more than 0.1 eV lower, or one with no barrier, in 6, where barriers averaged 1.0 eV. Six slower ones hadn't ended, and neither search can find a mechanism that wasn't among its routes.", "On our structures, mostly of non-metals, VASP's single points repeated 133 of r²SCAN+rVV10's barriers to 0.008 eV on average (1% of their mean size), and 159 reaction energies to 0.012 eV (1%). A finer k-mesh moved such values by under 0.01 eV on average (under 1%), and by 0.17 eV at most.", "Energies are electronic ones, extrapolated to no smearing, with no zero-point, thermal or entropy terms and no spin–orbit coupling. They hold for this slab and coverage, and the slab's size wasn't varied for this case."], "reacting_bonds": {"site_and_mechanism": "the two groups join and leave", "bonds_to_form": ["Cl160–H159"], "bonds_to_break": ["Ge12–H159"], "bonds_free_to_break_or_stay": ["Ge11–Cl160"]}, "outcome": "One saddle was found on the path. The path's largest rise is from the surface before the step to the products apart.", "values": [{"quantity": "barrier", "definition": "The energy of the saddle less that of the surface before the step.", "eV": {"r²SCAN+rVV10": 1.6, "HSE06-D3(BJ)": 1.61, "rev-vdW-DF2": 1.32, "RPBE": 1.36, "ωB97M-V on a cluster": 1.83}, "agreement": "The slab's 3 methods with dispersion span 0.29 eV, or 18% of r²SCAN+rVV10's value.", "zero_point_term_to_add_eV": {"r²SCAN+rVV10": -0.08}}, {"quantity": "reverse barrier", "definition": "The energy of the saddle less that of the path's end.", "eV": {"r²SCAN+rVV10": 0.13, "HSE06-D3(BJ)": 0.19, "rev-vdW-DF2": 0.22, "RPBE": 0.25, "ωB97M-V on a cluster": 0.37}, "agreement": "The slab's 3 methods with dispersion span 0.09 eV, or 69% of r²SCAN+rVV10's value.", "zero_point_term_to_add_eV": {"r²SCAN+rVV10": -0.06}}, {"quantity": "largest rise", "definition": "Each method's own largest rise from one state to a later one, between the reactants and the products, among the states that it calculated. In r²SCAN+rVV10 it's from the surface before the step to the products apart.", "eV": {"r²SCAN+rVV10": 1.97, "HSE06-D3(BJ)": 1.92, "rev-vdW-DF2": 1.53, "RPBE": 1.36, "ωB97M-V on a cluster": 1.99}, "agreement": "The slab's 3 methods with dispersion span 0.44 eV, or 22% of r²SCAN+rVV10's value.", "zero_point_term_to_add_eV": {"r²SCAN+rVV10": -0.06}}, {"quantity": "reaction energy", "definition": "The energy of the products apart less that of the surface before the step. It's negative where the step releases energy. The surface after is the lowest of 3 relaxed forms.", "eV": {"r²SCAN+rVV10": 1.97, "HSE06-D3(BJ)": 1.92, "rev-vdW-DF2": 1.53, "RPBE": 1.19, "ωB97M-V on a cluster": 1.99}, "agreement": "The slab's 3 methods with dispersion agree on the sign, and span 0.44 eV, or 22% of r²SCAN+rVV10's value. RPBE, without dispersion, has the same sign as r²SCAN+rVV10.", "zero_point_term_to_add_eV": {"r²SCAN+rVV10": -0.06}}, {"quantity": "reaction energy before anything leaves", "definition": "The energy of the path's end less that of the surface before the step.", "eV": {"r²SCAN+rVV10": 1.47, "HSE06-D3(BJ)": 1.41, "rev-vdW-DF2": 1.1, "RPBE": 1.12, "ωB97M-V on a cluster": 1.45}, "agreement": "The slab's 3 methods with dispersion agree on the sign, and span 0.37 eV, or 25% of r²SCAN+rVV10's value. RPBE, without dispersion, has the same sign as r²SCAN+rVV10.", "zero_point_term_to_add_eV": {"r²SCAN+rVV10": -0.02}}, {"quantity": "desorption energy of what leaves", "definition": "The energy of the products apart less that of the path's end. It includes the surface's relaxation afterwards, and no barrier to it was searched for.", "eV": {"r²SCAN+rVV10": 0.5, "HSE06-D3(BJ)": 0.51, "rev-vdW-DF2": 0.43, "RPBE": 0.07, "ωB97M-V on a cluster": 0.53}, "agreement": "The slab's 3 methods with dispersion agree on the sign, and span 0.08 eV, or 16% of r²SCAN+rVV10's value. RPBE, without dispersion, has the same sign as r²SCAN+rVV10.", "zero_point_term_to_add_eV": {"r²SCAN+rVV10": -0.04}}], "rate_constants": {"about": "log₁₀ of rates in s⁻¹ over one saddle at one site, by harmonic transition-state theory. Each takes its method's energies, and r²SCAN+rVV10's quantum vibrations of the atoms that the zero-point terms cover, with those under 50 cm⁻¹ raised to that. The spread is that of the methods with dispersion. It isn't the whole error, since tunnelling, other paths, anharmonic motion and the other atoms' entropy are left out. None is given where a barrier is too low for the theory, or from a molecule that the method binds by under 3kT. They haven't been checked against measurements, and aren't rates of growth or etching.", "tables": [{"of": "From the surface before the step over the saddle. The products lie above this saddle, so the whole step can be far slower.", "rates": [{"celsius": 300, "log10_per_second": {"r²SCAN+rVV10": -0.5, "HSE06-D3(BJ)": -0.5, "rev-vdW-DF2": 2.0, "RPBE": 1.6, "ωB97M-V on a cluster": -2.5}, "spread_in_decades": 4.5}, {"celsius": 400, "log10_per_second": {"r²SCAN+rVV10": 1.5, "HSE06-D3(BJ)": 1.5, "rev-vdW-DF2": 3.7, "RPBE": 3.3, "ωB97M-V on a cluster": -0.2}, "spread_in_decades": 3.9}, {"celsius": 500, "log10_per_second": {"r²SCAN+rVV10": 3.0, "HSE06-D3(BJ)": 3.0, "rev-vdW-DF2": 4.9, "RPBE": 4.6, "ωB97M-V on a cluster": 1.6}, "spread_in_decades": 3.3}]}, {"of": "Backwards from the path's end over the saddle. The molecule can desorb instead, so this doesn't rank gases by how readily they react.", "rates": [{"celsius": 300, "log10_per_second": {"r²SCAN+rVV10": 10.8, "HSE06-D3(BJ)": 10.2, "rev-vdW-DF2": 10.0, "RPBE": null, "ωB97M-V on a cluster": 8.6}, "spread_in_decades": 2.2}, {"celsius": 400, "log10_per_second": {"r²SCAN+rVV10": 10.8, "HSE06-D3(BJ)": 10.3, "rev-vdW-DF2": 10.1, "RPBE": null, "ωB97M-V on a cluster": 9.0}, "spread_in_decades": 1.8}, {"celsius": 500, "log10_per_second": {"r²SCAN+rVV10": 10.9, "HSE06-D3(BJ)": 10.5, "rev-vdW-DF2": 10.3, "RPBE": null, "ωB97M-V on a cluster": 9.3}, "spread_in_decades": 1.6}]}]}, "states": {"about": "All of these are r²SCAN+rVV10's, unless a key names another method. An atom's number is its place in the cell, and a bonded neighbour is any atom within about 1.3 times the sum of the covalent radii, which at a saddle can be a mere contact. Energies count from the surface before the step, with any arriving gas far away. An imaginary wavenumber is from DFT's curvature along a direction that the optimiser's model gave, so its size is a lower limit. Stiff vibrations are the harmonic ones above 1300 cm⁻¹, of the atoms around the reacting bonds alone. Bader's charges are left out where their basins were doubtful, and on a slab with covalent bonds between like atoms, where their signs can mislead. Löwdin's are on another scale, and are too positive by the electrons that their orbitals miss, as their mean shows. A slab's gap and edges are those of the whole thin slab at its k-points, surface states and underside included, so they aren't the material's own. Those points omit Γ, so they can overstate even the slab's gap, and serve only to compare states. Where a molecule has no bound empty level, its LUMO is a state of its box. The dipole is the whole cell's, and is positive where its positive end is on top.", "in_order": [{"state": "the surface before the step", "is": "a minimum", "energy_eV": 0.0, "lengths_Å": {"Cl160–H159": 3.84, "Ge12–H159": 1.53, "Ge11–Cl160": 2.16}, "stiff_vibrations_per_cm": [2105], "bonded_neighbours_Å": {"Ge11": "Cl160 2.16, Ge23 2.45, Ge27 2.45, Ge12 2.50", "Ge12": "H159 1.53, Ge28 2.44, Ge24 2.44, Ge11 2.50", "H159": "Ge12 1.53", "Cl160": "Ge11 2.16"}, "loewdin_charges_e": {"Ge11": 0.33, "Ge12": 0.12, "H159": 0.03, "Cl160": -0.2, "mean of all atoms": 0.03}, "gap_eV": {"r²SCAN+rVV10": 1.75, "HSE06-D3(BJ)": 2.15}, "band_edges_from_the_vacuum_eV": {"r²SCAN+rVV10": {"highest_filled": -6.54, "lowest_empty": -4.8}, "HSE06-D3(BJ)": {"highest_filled": -6.8, "lowest_empty": -4.65}}, "dipole_e_Å": -1.96}, {"state": "the path's start", "is": "a minimum", "energy_eV": 0.0, "lengths_Å": {"Cl160–H159": 3.85, "Ge12–H159": 1.53, "Ge11–Cl160": 2.16}}, {"state": "the saddle", "is": "a saddle", "energy_eV": 1.6, "lengths_Å": {"Cl160–H159": 1.46, "Ge12–H159": 2.02, "Ge11–Cl160": 2.46}, "angles_deg": {"Ge12–H159–Cl160": 139, "Ge11–Cl160–H159": 74}, "imaginary_wavenumber_per_cm": 294, "bonded_neighbours_Å": {"Ge11": "Ge23 2.44, Ge27 2.44, Ge12 2.53, Cl160 2.46", "Ge12": "Ge28 2.49, Ge24 2.49, Ge11 2.53", "H159": "Cl160 1.46", "Cl160": "H159 1.46, Ge11 2.46"}, "loewdin_charges_e": {"Ge11": 0.25, "Ge12": -0.07, "H159": 0.19, "Cl160": -0.04, "mean of all atoms": 0.03}, "gap_eV": {"r²SCAN+rVV10": 1.73, "HSE06-D3(BJ)": 2.13}, "dipole_e_Å": -1.82}, {"state": "the path's end", "is": "a minimum", "energy_eV": 1.47, "lengths_Å": {"Cl160–H159": 1.29, "Ge12–H159": 3.32, "Ge11–Cl160": 2.66}, "stiff_vibrations_per_cm": [2847], "bonded_neighbours_Å": {"Ge11": "Ge23 2.45, Ge27 2.45, Ge12 2.56, Cl160 2.66", "Ge12": "Ge28 2.53, Ge24 2.53, Ge11 2.56", "H159": "Cl160 1.29", "Cl160": "H159 1.29, Ge11 2.66"}, "loewdin_charges_e": {"Ge11": 0.22, "Ge12": -0.05, "H159": 0.3, "Cl160": 0.02, "mean of all atoms": 0.03}, "gap_eV": {"r²SCAN+rVV10": 1.6, "HSE06-D3(BJ)": 2.0}, "dipole_e_Å": -1.61}, {"state": "the surface after the step", "is": "a minimum", "bonded_neighbours_Å": {"Ge11": "Ge12 2.53, Ge23 2.53, Ge27 2.53", "Ge12": "Ge28 2.44, Ge24 2.44, Ge11 2.53"}, "loewdin_charges_e": {"Ge11": 0.01, "Ge12": 0.26, "mean of all atoms": 0.03}, "gap_eV": {"r²SCAN+rVV10": 1.1, "HSE06-D3(BJ)": 1.51}, "band_edges_from_the_vacuum_eV": {"r²SCAN+rVV10": {"highest_filled": -6.46, "lowest_empty": -5.36}, "HSE06-D3(BJ)": {"highest_filled": -6.7, "lowest_empty": -5.19}}, "dipole_e_Å": -1.9}, {"state": "the leaving gas", "is": "a molecule of HCl", "lengths_Å": {"Cl160–H159": 1.28}, "stiff_vibrations_per_cm": [2973], "bonded_neighbours_Å": {"H159": "Cl160 1.28", "Cl160": "H159 1.28"}, "loewdin_charges_e": {"H159": 0.28, "Cl160": -0.19, "mean of all atoms": 0.05}, "homo_lumo_gap_eV": {"r²SCAN+rVV10": 7.77, "HSE06-D3(BJ)": 8.29}}]}, "structures": {"about": "Positions in Å of the reacting groups and the atoms that hold them, with the vacuum along +z. The slab is periodic in its plane, so two bonded atoms may be printed a cell apart. The minima and saddles are r²SCAN+rVV10's.", "the path's start": "Ge11 8.78 8.00 15.33; Ge12 11.28 8.00 15.38; Ge23 8.10 6.01 14.08; Ge24 11.90 6.03 14.08; Ge27 8.10 9.99 14.08; Ge28 11.90 9.97 14.08; H159 11.80 8.00 16.82; Cl160 7.99 8.00 17.34", "the saddle": "Ge11 8.95 8.00 15.10; Ge12 11.42 8.00 15.65; Ge23 8.07 5.97 14.07; Ge24 11.91 6.11 14.12; Ge27 8.07 10.03 14.07; Ge28 11.91 9.90 14.12; H159 10.20 8.00 17.26; Cl160 8.77 8.00 17.56", "the path's end": "Ge11 9.03 8.00 15.11; Ge12 11.49 8.00 15.82; Ge23 8.09 6.00 14.06; Ge24 11.89 6.16 14.14; Ge27 8.09 10.00 14.06; Ge28 11.89 9.84 14.14; H159 9.08 7.99 18.09; Cl160 7.92 8.00 17.53"}, "run_times": ["relaxations with the learned potential PET-MAD and D3(BJ) (160 atoms): 38 s on 8 vCPUs (AMD EPYC).", "search for the step's paths with the learned potential PET-MAD and D3(BJ) (160 atoms): 1,451 s on 16 vCPUs (Intel Xeon).", "r²SCAN+rVV10 relaxation in our DFT code, with the learned potential PET-MAD choosing the steps, 4 runs (158 to 160 atoms): 138 to 510 s each on 16 vCPUs (AMD EPYC, Intel Xeon).", "r²SCAN+rVV10 single point in our DFT code, with a search for lower electronic states, 8 runs (158 to 160 atoms): 210 to 2,863 s each on 16 vCPUs (AMD EPYC, Intel Xeon).", "r²SCAN+rVV10 search for saddles and their ends in our DFT code, with the learned potential PET-MAD choosing the steps (160 atoms): 775 s on 16 vCPUs (AMD EPYC).", "r²SCAN+rVV10 relaxation of a molecule in our DFT code, with the learned potential PET-MAD choosing the steps (2 atoms): 39 s on 8 vCPUs (Intel Xeon).", "r²SCAN+rVV10 single point of a molecule in our DFT code, with a search for lower electronic states (2 atoms): 44 s on 8 vCPUs (Intel Xeon).", "rev-vdW-DF2 single point of a molecule in our DFT code, with a search for lower electronic states (2 atoms): 14 s on 8 vCPUs (AMD EPYC).", "RPBE single point of a molecule in our DFT code, with a search for lower electronic states (2 atoms): 9 s on 8 vCPUs (AMD EPYC).", "HSE06-D3(BJ) single point of a molecule in our DFT code, with a search for lower electronic states (2 atoms): 17 s on 8 vCPUs (AMD EPYC).", "rev-vdW-DF2 single point in our DFT code, with a search for lower electronic states (160 atoms): 242 s on 16 vCPUs (AMD EPYC).", "RPBE single point in our DFT code, with a search for lower electronic states (160 atoms): 205 s on 16 vCPUs (AMD EPYC).", "a run of our DFT code that needed more memory, 2 runs (158 to 160 atoms): 576 to 1,008 s each on 16 vCPUs (AMD EPYC, AMD EPYC 9755).", "HSE06-D3(BJ) single point in our DFT code, with a search for lower electronic states (160 atoms): 1,852 s on 32 vCPUs (AMD EPYC 9755).", "rev-vdW-DF2 single points on 3 structures in our DFT code, with a search for lower electronic states (160 atoms): 615 s on 16 vCPUs (AMD EPYC).", "RPBE single points on 3 structures in our DFT code, with a search for lower electronic states (160 atoms): 612 s on 16 vCPUs (AMD EPYC).", "HSE06-D3(BJ) single points on 3 structures in our DFT code, with a search for lower electronic states (160 atoms): 5,225 s on 32 vCPUs (AMD EPYC 9755).", "r²SCAN+rVV10 force constants by finite differences in our DFT code, 4 runs (158 to 160 atoms): 981 to 3,065 s each on 16 vCPUs (AMD EPYC, AMD EPYC 9755, Intel Xeon 6975P-C).", "r²SCAN+rVV10 force constants by finite differences in our DFT code (2 atoms): 31 s on 8 vCPUs (AMD EPYC).", "single points of a molecule or a capped cluster in HSE06-D3(BJ), ωB97M-V, r²SCAN+rVV10, in a triple-zeta basis, in our DFT code, 3 runs (23 atoms): 34 to 59 s each on 16 vCPUs (Intel Xeon).", "single points of a molecule or a capped cluster in HSE06-D3(BJ), ωB97M-V, r²SCAN+rVV10, in a triple-zeta basis, in our DFT code, 2 runs (2 to 21 atoms): 4 to 59 s each on 8 vCPUs (AMD EPYC 9755, Intel Xeon)."]}